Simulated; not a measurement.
{"formula": "Na2CdGeF8", "space_group": "Cmmm", "property": "orbital make-up of the electronic states", "method": {"name": "r²SCAN, with Löwdin's projections of the states", "program": "our DFT code", "known_error": "In our tests on 61 crystals, our DFT code and VASP agreed within 0.05 eV on a centre and 1 point on a share nine times in ten, but another choice of orbitals often changes a share by 10 to 60% of itself, and typically moves a centre by 0.1 eV, or by 0.3 for an early metal's d and 0.7 for a metal's p."}, "notes": ["Our DFT code projects the states on free atoms' orbitals, made orthogonal by Löwdin's method, and our own script averages over energy, so counts and shares are approximate.", "A shell's centre is the mean energy of the middle 80% of its filled states, over all its element's atoms, and its marks are the means around their 10% and 90% points. Its count includes its share of the bonds, so a formally empty shell has one too.", "What a shell has below the lowest energy that is counted, as in the 2s bands of N, O and F, is left out, so its count can be short.", "In our tests against measurement (in arXiv:1505.05245 and arXiv:2007.11150), r²SCAN put the d states of Zn and Cd 1.6 to 3.2 eV too high.", "Energies are from the valence-band top, and states are counted down to −12 eV, or −17 for Cd 4d and Ge 4s. A shell may have gaps between its marks, so its centre is a mean and needn't be a level. Weight in a distant band can pull a mark far out, and the centre too.", "The shares of the highest filled and the lowest empty state are means over any states that are degenerate with them. Those within 0.3 eV can differ, since a flatter band nearby can outweigh that state.", "The remaining notes are on the crystal's structure and ground state.", "The gap of a halide in r²SCAN is typically 25 to 35% too narrow, by our tests."], "caution": "Some of these results are doubtful; see the notes after them.", "structure": {"cell": {"a": 6.861, "b": 7.05, "c": 6.755}, "sites": [["Na", "4k", 0, 0, 0.2558], ["Cd", "2b", 0.5, 0, 0], ["Ge", "2c", 0.5, 0, 0.5], ["F", "4g", 0.2012, 0, 0], ["F", "4h", 0.2388, 0, 0.5], ["F", "8n", 0, 0.3222, 0.3059]], "relaxed_in": "r²SCAN", "starting_structure": "a calculated one from the Alexandria database"}, "values": {"filled_shells": {"Cd 4d": {"electrons_per_atom": 9.9, "centre_eV": -5.15, "lower_mark_eV": -5.6, "upper_mark_eV": -2.9}, "Ge 4s": {"electrons_per_atom": 0.5, "centre_eV": -7.52, "lower_mark_eV": -7.6, "upper_mark_eV": -7.5}, "Ge 4p": {"electrons_per_atom": 0.7, "centre_eV": -4.71, "lower_mark_eV": -5.4, "upper_mark_eV": -3.6}, "F 2p": {"electrons_per_atom": 5.7, "centre_eV": -2.29, "lower_mark_eV": -4.9, "upper_mark_eV": -0.7}}, "shares_within_0.3_eV_of_the_valence_band_top_percent": {"F 2p": 75, "Cd 4d": 19, "the rest": 6}, "shares_within_0.3_eV_of_the_conduction_band_bottom_percent": {"F 2p": 11, "Ge 4s": 9, "Cd 4d": 1, "the rest": 79}, "shares_of_the_highest_filled_state_percent": {"F 2p": 76, "Cd 4d": 19, "the rest": 5}, "shares_of_the_lowest_empty_state_percent": {"F 2p": 9, "Ge 4s": 9, "Cd 4d": 1, "the rest": 81}}, "ground_state": {"method": "r²SCAN", "program": "our DFT code", "energy_above_hull_meV_per_atom": 65, "magnetic_order": "none"}, "notes_on_the_results": {"notes": ["The rest of the states lies in shells that aren't named, such as most elements' outer s, or in no orbital, as between the atoms. At the conduction-band bottom it is so large that the named shells are a poor description. Most metals' empty p shells aren't projected on, so their neighbours' counts and shares take in part of that weight."]}, "run_times": {"this_property": ["Our DFT code, r²SCAN single point with density of states (12 atoms, 100 k-points, 968-point k-mesh for the density of states): 9 s on 16 vCPUs (Intel Xeon)."]}}